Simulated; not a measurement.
{"formula": "Sc2Si", "space_group": "P-62m", "property": "magnetic moments under pressure", "method": {"name": "r²SCAN, from cells of slightly less and more volume with the shape and atoms relaxed, at 0 K", "program": "dft", "known_error": "In our tests of r²SCAN on three strongly magnetic metals, the net moment's fall with pressure was within 12% of the measured one in two of them, but three times too small in YFe₂, and in 29 crystals whose d ln m/d ln V was 1 or more, another meta-GGA found no magnetic order in half, and typically differed by a factor of two in the rest."}, "notes": ["The remaining notes are on the crystal's structure and ground state.", "r²SCAN can give a metal moments that are too large, or that the real one lacks, and can choose the wrong order."], "values": {"log_moment_slope_with_log_volume": 0.37, "hydrostatic_bulk_modulus_GPa": 84.7}, "structure": {"cell": {"a": 7.306, "c": 3.959}, "sites": [["Sc", "3f", 0.4098, 0, 0], ["Sc", "3g", 0.7452, 0, 0.5], ["Si", "1a", 0, 0, 0], ["Si", "2d", "1/3", "2/3", 0.5]], "relaxed_in": "r²SCAN", "starting_structure": "a calculated one from the Open Quantum Materials Database"}, "ground_state": {"method": "r²SCAN", "program": "dft", "energy_above_hull_meV_per_atom": 34, "magnetic_order": "ferromagnetic"}, "notes_on_the_results": {"notes": ["With 2% less and more volume (steps of 0.02 in ln V), and the shape and atoms relaxed, in the same magnetic order, the pressure changes by +1.76 and −1.63 GPa, which is a bulk modulus of 84.7 GPa. Each 1% of volume changes a by 0.27% and c by 0.47%.", "The integral of the spin density's size, which is 0.69 μB per atom, changes by −0.78% when squeezed and by +0.69% when stretched, so d ln m/d ln V is 0.37. The net moment changes by −0.012 and +0.009 μB per formula unit."]}, "run_times": {"this_property": ["r²SCAN relaxation in a fixed cell, 7 runs (9 atoms, 637 k-points, spin-polarised): from 16 s (1 step) to 28 s (3 steps) on 16 vCPUs (AMD EPYC), summing to 2.3 min."]}}